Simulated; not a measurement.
{"formula": "Ba12P6N", "space_group": "R-3", "property": "Bader charges", "method": {"name": "r²SCAN+rVV10, with Bader's analysis of the density", "program": "our DFT code", "known_error": "In our tests on over 100 crystals, our DFT code's and VASP's mean charges of an element differed by 0.01 e in the median, and by about 0.3 e at most, in perchlorates, where our DFT code's match a calculation with all the electrons."}, "notes": ["A Bader charge is not an oxidation state: in a salt it's usually smaller, and in an alloy it also counts how the atoms share the space.", "Our own script averages the atoms' charges, and gives any maximum of the density on a bond between two like atoms of a non-metal or metalloid to those atoms.", "Electrons between the atoms, as in an electride, count as an atom's unless the density has a maximum there."], "caution": "The crystal's structure or ground state is in some doubt; see the notes after the results.", "structure": {"cell": {"a": 13.687, "c": 13.222}, "sites": [["Ba", "18f", 0.0366, 0.2186, 0.4048], ["Ba", "18f", 0.0478, 0.1973, 0.8928], ["P", "18f", 0.054, 0.2695, 0.6567], ["N", "3a", 0, 0, 0]], "relaxed_in": "r²SCAN+rVV10", "starting_structure": "a calculated one from the Alexandria database"}, "values": {"mean_charges_e": {"Ba": 1.17, "P": -2.0, "N": -1.91}, "mean_basin_volumes_Å3": {"Ba": 33.7, "P": 46.7, "N": 24.1}, "electrons_outside_the_atoms_per_formula_unit": 0.21}, "ground_state": {"method": "r²SCAN+rVV10", "program": "our DFT code", "energy_above_hull_meV_per_atom": 69, "magnetic_order": "ferromagnetic", "kind_of_order_is_decided_in_this_method": false}, "notes_on_the_results": {"notes": ["The density has maxima away from the nuclei, whose 0.21 electrons per formula unit belong to no atom.", "The remaining notes are on the crystal's structure and ground state.", "The magnetic order is undecided, since the lowest states are too close to rank with confidence. DFT often gives a metal weak moments that the real one lacks, so this one's may not be real."]}, "run_times": {"this_property": ["Our DFT code, r²SCAN+rVV10 single point with Bader charges (19 atoms, 162 k-points, spin-polarised): 1.7 min on 16 vCPUs (Intel Xeon)."]}}